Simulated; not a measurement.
{"formula": "MnRh5S", "space_group": "P4/mmm", "property": "Bader charges", "method": {"name": "r²SCAN, with Bader's analysis of the density", "program": "our DFT code", "known_error": "In our tests on over 100 crystals, our DFT code's and VASP's mean charges of an element differed by 0.01 e in the median, and by about 0.3 e at most, in perchlorates, where our DFT code's match a calculation with all the electrons."}, "notes": ["Sites are numbered by element in the order of the structure's list, and are given only where an element's atoms differ by 0.05 e or more.", "A Bader charge is not an oxidation state: in a salt it's usually smaller, and in an alloy it also counts how the atoms share the space.", "Our own script averages the atoms' charges, and gives any maximum of the density on a bond between two like atoms of a non-metal or metalloid to those atoms.", "Electrons between the atoms, as in an electride, count as an atom's unless the density has a maximum there.", "The remaining notes are on the crystal's structure and ground state.", "r²SCAN can give a metal moments that are too large, or that the real one lacks, and can choose the wrong order."], "structure": {"cell": {"a": 3.854, "c": 6.579}, "sites": [["Mn", "1a", 0, 0, 0], ["Rh", "1c", 0.5, 0.5, 0], ["Rh", "4i", 0, 0.5, 0.2906], ["S", "1d", 0.5, 0.5, 0.5]], "relaxed_in": "r²SCAN", "starting_structure": "a calculated one from the Alexandria database"}, "values": {"mean_charges_e": {"Mn": 0.95, "Rh": -0.11, "S": -0.41}, "charges_of_unlike_sites_e": {"Rh1": -0.31, "Rh2": -0.06}, "mean_basin_volumes_Å3": {"Mn": 10.0, "Rh": 15.1, "S": 12.0}}, "ground_state": {"method": "r²SCAN", "program": "our DFT code", "energy_above_hull_meV_per_atom": 79, "magnetic_order": "ferromagnetic"}, "run_times": {"this_property": ["Our DFT code, r²SCAN single point with Bader charges (7 atoms, 1,024 k-points, spin-polarised): 52 s on 4 vCPUs (AMD EPYC)."]}}